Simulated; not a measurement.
{"material": "amorphous Si₆₀Al₁₈Zr₁₃Mg₉ oxide", "family": "silicate glasses and oxynitrides", "design": {"base": "Si", "second": "Al", "second_percent": 18, "third": "Zr", "third_percent": 13, "fourth": "Mg", "fourth_percent": 9, "nitrogen": 0}, "nominal_atomic_percent": {"Al": 6.38, "Mg": 3.19, "O": 64.54, "Si": 21.28, "Zr": 4.61}, "method": "One cell of this glass, which learned potentials quenched from the melt and DFT then relaxed. One cell's values scatter about the glass's. Springs kept the hot anions from pairing. So fast a quench leaves more disorder than a real glass has, and the composition may really crystallise or unmix. VASP then calculated the cells in r²SCAN+rVV10 at one k-point, without spin. A cell counts as relaxed if no force is over 0.15 eV/Å. A learned potential proposes how the ions follow a strain or a field, and directions in which it slides are pinned. That can leave one cell's modulus a fifth too high. The moduli are Voigt's averages, an upper bound. Neighbours are counted within 1.32 times the cation's usual distance to its three nearest anions, and their means are over the cations. The mean bond length averages each kind of bond's median. The formation energy is from the elements' crystals and molecules, whose runs had their own cutoff and k-meshes, with no correction. The electrons' responses are plain r²SCAN's. The spectrum is of independent electrons on a finer mesh, with the empty bands raised by HSE06's shift. Tauc's line is fitted where α is 30,000 to 200,000 per cm, and no gap is given where it ends well below the cells' lowest transitions. The index is at 633 nm, from ε∞ in a finite field, with that spectrum's dispersion.", "check_against_measurements": {"summary": "Against measurements on dense films and bulk glasses of oxides and oxynitrides, this method's mean error, and its root-mean-square error in a change, were: density 1% low and 5% (45 cases); Young's modulus 18% low and 21% (29 cases); index 1% high and 3% (34 cases); dielectric constant κ 3% low and 37% (76 cases); Tauc gap 13% low and 23% (31 cases, and 1 with no value). Over amorphous materials of all sorts, they were 1% high and 2% for 50 bond lengths, and 1% high and 13% for 53 coordination numbers. No formation energy or thermal conductivity was compared.", "properties": {"density": {"bar": "met", "least_change_taken_as_resolved": "12%"}, "Young's modulus": {"bar": "missed, with an error in a change of 21% (23% among films), against a bar of 11% and 64% for predicting no change", "least_change_taken_as_resolved": "26%"}, "refractive index": {"bar": "missed, with an error in a change of 4.1% among films, against a bar of 3.5% and 19% for predicting no change", "least_change_taken_as_resolved": "7%"}, "dielectric constant κ": {"bar": "missed, with an error in a change of 37% (45% among films), against a bar of 15% and 90% for predicting no change", "least_change_taken_as_resolved": "45%"}, "Tauc gap": {"bar": "missed, with an error in a change of 23%, against a bar of 9% and 39% for predicting no change", "least_change_taken_as_resolved": "26%"}, "mean bond length": {"bar": "missed, with an error in a change of 2.7% among films, against a bar of 2% and 22% for predicting no change", "least_change_taken_as_resolved": "4%"}, "mean coordination number": {"bar": "missed, with an error in a change of 13% (15% among films), against a bar of 10% and 69% for predicting no change", "least_change_taken_as_resolved": "17%"}}}, "atoms_in_the_cell": {"Al": 6, "Mg": 3, "O": 64, "Si": 21, "Zr": 5}, "density_g_per_cm3": 2.814, "youngs_modulus_gpa": 71.086, "mean_coordination": 4.457, "mean_bond_length_angstrom": 1.796, "formation_energy_ev_per_atom": -3.042, "static_dielectric_constant": 6.548, "refractive_index": 1.599, "tauc_gap_ev": 5.604, "bulk_modulus_gpa": 41.055, "shear_modulus_gpa": 29.34, "electronic_dielectric_constant": 2.514, "hse06_gap_between_levels_at_gamma_ev": 4.997, "failures": [], "structure_from_the_learned_potential": {"cubic_cell_side_angstrom": 11.117, "positions_angstrom": {"Al": [[4.358, 6.664, 5.187], [0.656, 6.543, 9.391], [5.623, 6.032, 8.967], [6.293, 4.766, 3.401], [8.114, 0.6, 5.514], [8.991, 7.412, 4.542]], "Mg": [[6.444, 2.7, 6.357], [3.76, 9.25, 4.049], [9.425, 3.448, 5.612]], "O": [[7.088, 1.529, 2.669], [6.345, 9.982, 2.38], [1.916, 3.838, 7.513], [5.753, 3.279, 4.151], [5.563, 5.126, 1.907], [5.095, 7.803, 8.557], [10.673, 2.619, 7.705], [7.978, 4.954, 3.043], [7.627, 4.169, 5.968], [1.638, 8.022, 1.649], [5.714, 9.62, 10.949], [9.152, 2.821, 2.087], [4.53, 1.123, 3.316], [10.11, 8.512, 5.25], [3.362, 5.706, 6.193], [9.242, 6.911, 0.11], [8.27, 10.723, 3.965], [5.312, 6.396, 10.636], [1.814, 1.225, 7.353], [10.904, 10.142, 0.47], [3.951, 2.469, 10.0], [2.897, 8.992, 7.389], [8.308, 6.613, 5.904], [5.909, 5.888, 4.764], [10.817, 9.474, 7.568], [7.579, 8.124, 3.814], [10.165, 6.341, 8.756], [0.477, 8.138, 10.257], [9.028, 1.852, 4.525], [2.226, 10.027, 4.948], [1.937, 6.365, 8.292], [0.175, 9.832, 3.077], [1.333, 5.787, 2.942], [8.303, 1.844, 6.994], [1.465, 0.882, 3.419], [2.566, 0.439, 0.125], [9.749, 0.612, 2.123], [8.924, 9.261, 1.912], [3.441, 8.83, 10.247], [8.604, 3.223, 9.208], [8.088, 4.421, 0.379], [2.597, 2.644, 1.113], [6.403, 1.063, 5.229], [5.256, 7.771, 1.695], [8.752, 8.554, 9.327], [4.792, 8.362, 5.787], [0.759, 5.691, 10.922], [10.178, 6.827, 3.363], [11.093, 10.899, 5.563], [1.355, 2.386, 9.697], [7.688, 5.896, 9.373], [9.523, 0.651, 9.14], [5.016, 10.079, 8.292], [6.067, 5.865, 7.287], [10.737, 4.439, 4.648], [4.051, 4.853, 8.659], [5.084, 2.601, 7.608], [3.392, 7.304, 3.754], [1.177, 10.403, 9.295], [3.324, 6.126, 1.299], [8.591, 10.397, 6.553], [10.337, 4.937, 1.896], [6.126, 4.023, 9.639], [3.788, 9.967, 1.948]], "Si": [[7.058, 5.666, 6.061], [0.937, 10.691, 4.221], [2.561, 2.043, 10.719], [10.205, 10.239, 1.933], [8.976, 6.966, 9.623], [4.481, 8.823, 7.313], [5.945, 1.72, 3.796], [7.706, 4.32, 9.958], [8.799, 4.324, 1.828], [2.771, 5.216, 7.593], [9.972, 9.741, 6.18], [1.171, 2.524, 8.064], [8.714, 1.538, 2.945], [4.898, 9.126, 9.65], [10.929, 5.39, 3.44], [9.237, 2.011, 8.309], [2.475, 6.829, 2.454], [4.779, 3.345, 8.93], [5.245, 9.344, 1.402], [7.749, 9.498, 3.062], [4.922, 6.291, 1.05]], "Zr": [[2.97, 1.004, 2.175], [10.211, 9.923, 9.532], [1.537, 10.399, 7.263], [1.833, 9.505, 11.076], [10.976, 6.831, 1.007]]}}, "structure_relaxed_by_dft": {"cubic_cell_side_angstrom": 11.079, "positions_angstrom": {"Al": [[4.324, 6.781, 5.077], [0.658, 6.608, 9.278], [5.664, 6.089, 8.847], [6.115, 4.54, 3.297], [8.153, 0.659, 5.556], [8.965, 7.241, 4.567]], "Mg": [[6.393, 2.385, 6.764], [4.014, 9.568, 4.036], [8.905, 3.869, 5.017]], "O": [[6.993, 1.329, 2.709], [6.201, 9.809, 2.566], [1.974, 3.869, 7.446], [5.311, 3.041, 3.689], [5.67, 5.115, 1.767], [5.19, 7.874, 8.522], [10.732, 2.603, 7.778], [7.899, 4.517, 3.128], [7.036, 3.881, 5.791], [1.692, 8.036, 1.56], [5.828, 9.661, 10.923], [8.979, 2.63, 1.779], [4.491, 0.587, 3.617], [9.922, 8.276, 5.532], [3.369, 5.799, 6.105], [9.254, 6.98, 0.088], [8.182, 10.579, 4.14], [5.236, 6.335, 10.502], [1.884, 1.245, 7.348], [10.861, 10.071, 0.563], [3.986, 2.789, 10.276], [2.998, 9.039, 7.4], [8.346, 5.934, 5.537], [5.754, 5.794, 4.595], [10.845, 9.453, 7.64], [7.539, 7.99, 3.931], [10.119, 6.472, 8.655], [0.548, 8.155, 10.22], [8.891, 1.942, 4.453], [2.289, 9.924, 4.943], [1.958, 6.414, 8.211], [0.114, 9.572, 3.158], [1.317, 5.851, 2.85], [8.28, 1.851, 7.078], [1.452, 0.672, 3.303], [2.627, 0.581, 0.178], [9.783, 0.527, 2.366], [8.779, 9.243, 1.98], [3.533, 8.959, 10.182], [8.672, 3.337, 9.197], [8.023, 4.539, 0.37], [2.524, 2.708, 1.306], [6.4, 1.096, 5.318], [5.245, 7.734, 1.562], [8.694, 8.656, 9.307], [4.874, 8.432, 5.729], [0.734, 5.648, 10.763], [10.117, 6.799, 3.315], [0.005, 10.713, 5.545], [1.464, 2.497, 9.694], [7.665, 5.994, 9.316], [9.516, 0.74, 9.225], [5.151, 10.148, 8.222], [6.121, 6.033, 7.155], [10.696, 4.389, 4.541], [4.106, 4.916, 8.516], [4.874, 2.424, 7.814], [3.411, 7.446, 3.681], [1.208, 10.471, 9.332], [3.344, 6.061, 1.331], [8.651, 10.455, 6.651], [10.249, 4.865, 1.867], [6.179, 4.08, 9.465], [3.761, 9.973, 1.773]], "Si": [[6.837, 5.466, 5.875], [0.966, 10.476, 4.206], [2.57, 2.208, 10.828], [10.144, 10.112, 2.022], [8.948, 7.072, 9.57], [4.581, 8.877, 7.269], [5.825, 1.524, 3.85], [7.72, 4.414, 9.894], [8.742, 4.193, 1.768], [2.789, 5.27, 7.498], [9.944, 9.644, 6.271], [1.251, 2.56, 8.058], [8.625, 1.508, 2.895], [5.005, 9.218, 9.596], [10.907, 5.374, 3.362], [9.287, 2.082, 8.327], [2.512, 6.89, 2.42], [4.727, 3.422, 8.997], [5.237, 9.312, 1.363], [7.666, 9.394, 3.202], [4.919, 6.247, 0.962]], "Zr": [[3.029, 1.026, 2.245], [10.2, 9.984, 9.569], [1.588, 10.391, 7.272], [1.918, 9.573, 11.058], [11.014, 6.807, 0.927]]}}, "run_times": ["melt and quench on the learned potential PET-MAD-S 1.6 (with VASP's single points, to correct its pressure), 6 runs (96 to 101 atoms): 2,696 to 6,719 s each on 4 vCPUs (AMD EPYC, Intel Xeon).", "r²SCAN+rVV10 relaxation in VASP, 6 runs (96 to 101 atoms): 297 to 882 s each on 16 vCPUs (AMD EPYC, Intel Xeon).", "r²SCAN response to a field in VASP, 4 runs (96 to 99 atoms): 1,029 to 1,917 s each on 16 vCPUs (AMD EPYC).", "r²SCAN response to a field in VASP (again, by damped steps, as the Born charges had missed their sum rule) (99 atoms): 2,568 s on 16 vCPUs (AMD EPYC).", "r²SCAN+rVV10 force constants in VASP, 4 runs (96 to 99 atoms): 370 to 912 s each on 16 vCPUs (AMD EPYC, Intel Xeon).", "r²SCAN+rVV10 elastic constants in VASP, 6 runs (96 to 101 atoms): 657 to 1,467 s each on 16 vCPUs (AMD EPYC, Intel Xeon).", "HSE06 levels in VASP, 4 runs (96 to 99 atoms): 139 to 175 s each on 16 vCPUs (AMD EPYC).", "r²SCAN optical spectrum in VASP, 4 runs (96 to 99 atoms): 580 to 753 s each on 16 vCPUs (AMD EPYC)."]}